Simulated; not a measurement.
{"formula": "Pb4Zr2Sb2O13", "space_group": "Imm2", "property": "refractive index and optical absorption", "method": {"name": "r²SCAN by independent particles, moved to HSE06's gap, without excitons, local fields, phonons or spin–orbit coupling", "program": "dft", "known_error": "In our tests on 54 crystals with direct gaps over 1.2 eV, it missed the refractive index measured below the gap by 3% on average, while Abbe numbers were about a quarter too high, and absorption near the edge was often only half the measured."}, "notes": ["If p, d or f levels of Pb and Sb form a band edge, spin–orbit coupling mixes them, which can brighten a weak or forbidden transition, though not one that parity forbids.", "The onsets share the error of HSE06's gap. In our tests on 31 oxides and halides of Zn, Cd, Ga, In, Ge, Sn or Sb, HSE06's gap was nearly always narrower than the measured one, by 0.55 eV on average.", "The remaining notes are on the crystal's structure and ground state.", "The gap in r²SCAN is typically 20 to 30% too narrow, by our tests.", "With spin–orbit coupling a gap in r²SCAN is usually too narrow, so it needn't be nearer the real one than the gap without."], "caution": "Some of these results are doubtful; see the notes after them.", "values": {"refractive_index_at_long_wavelengths": 2.2, "electronic_permittivity": 4.85, "refractive_index_at_589_nm": 2.28, "birefringence_at_long_wavelengths": 0.002, "birefringence_at_589_nm": 0.003, "abbe_number": null, "onset_of_direct_absorption_at_1_per_μm_eV": 3.58, "onset_above_band_gap_eV": 1.06, "onset_of_direct_absorption_at_10_per_μm_eV": 4.07, "direct_absorption_at_589_nm_per_μm": 0, "efficiency_of_an_ideal_solar_cell_0.5_μm_thick_by_direct_absorption_percent": 0.7}, "structure": {"cell": {"a": 7.544, "b": 7.581, "c": 10.687}, "sites": [["Pb", "4c", 0.2455, 0, 0], ["Pb", "4d", 0, 0.251, 0.2531], ["Zr", "4d", 0, 0.2518, 0.7529], ["Sb", "4c", 0.2505, 0, 0.5027], ["O", "2a", 0, 0, 0.1316], ["O", "2a", 0, 0, 0.4367], ["O", "2a", 0, 0, 0.8392], ["O", "2b", 0, 0.5, 0.0667], ["O", "2b", 0, 0.5, 0.6777], ["O", "8e", 0.2028, 0.313, 0.8792], ["O", "8e", 0.2053, 0.1885, 0.6265]], "relaxed_in": "r²SCAN", "starting_structure": "a calculated one from the Materials Project"}, "ground_state": {"method": "r²SCAN", "program": "dft", "energy_above_hull_meV_per_atom": 0, "magnetic_order": "none"}, "notes_on_the_results": {"notes": ["Every transition is moved up by 0.81 eV, which makes the least direct gap 3.39 eV, as in HSE06. The band gap in HSE06 is 2.52 eV, and without phonons nothing is absorbed between the two.", "The transition across r²SCAN's least direct gap, at Γ, is weak: its Kane energy 2|p|²/m is 0.11 eV, as a mean over polarisations (0.00 along a, 0.33 along b and 0.00 along c). The first transition at that point whose mean Kane energy is 1 eV or more lies 0.30 eV higher.", "The polarisations' onsets lie close together: their spread, from where one reaches 1 per μm to where all do, is 0.05 eV.", "Up to 10 eV, the mean ε₂, smoothed by 0.1 eV, has peaks of 1.2 at 4.5 eV and 8.1 at 6.7 eV.", "The mean index rises by 0.0608 from 656 to 486 nm, for an Abbe number of 21.0, which doesn't count, since with phonons the crystal would absorb some of that light across its indirect gap.", "Sunlight (AM1.5G) offers 5.9 mA/cm² above the band gap of 2.52 eV, of which a film 500 nm thick on a mirror, with no reflection at its front, absorbs 0.4 by direct transitions. With only the radiative loss of a perfect absorber with that gap, a film's efficiency would be 0.7%. With so indirect a gap a real film also absorbs with a phonon's help, as silicon does, and could be far more efficient.", "Spin–orbit coupling, which is left out, narrows the least direct gap by 0.13 eV, and may move the onsets by as much."]}, "run_times": {"this_property": ["HSE06 single point with band energies (21 atoms, 3×3×3 k-mesh, bands at 5 k-points): 49 s on 16 vCPUs (Intel Xeon).", "r²SCAN single point with independent-particle optics (21 atoms, 72 k-points, 36-point k-mesh for the optics, 169 bands, k·p interpolation between the k-points): 2.6 min on 4 vCPUs (Intel Xeon).", "r²SCAN single point with independent-particle optics (21 atoms, 72 k-points, 1 k-point for the optics, 44 empty bands): 52 s on 4 vCPUs (Intel Xeon).", "Together these used 27 vCPU-minutes."]}}